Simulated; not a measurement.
{"step": "SiF2N(CH3)2* → N(CH3)2* + SiF2*", "face": "C54-TiSi₂(131)", "about": "Part of a network of reactions for the thermal atomic layer deposition of TiSi2 on itself. The slab was cut from the crystal at rev-vdW-DF2's lattice (a = 4.805, b = 8.267, c = 8.541 Å), and is 7.5 Å thick, with its lowest 50% of atoms held and Si and Ti outermost. In rev-vdW-DF2 its surface energy is 10% above that of the lowest face that was tried, (111), at chemical potentials midway between those of the film's equilibria with its two neighbouring solids. In rev-vdW-DF2's tests of this slab with Cl, CO and an adatom, a finer k-mesh than the energies' moved an energy of adsorption by up to 0.01 eV (0.8%), a wider cell (where the site was the same) by 0.008 eV (0.5%), and more held layers by 0.01 eV (0.7%), where the percentages are of those energies' mean size. By rev-vdW-DF2's static energies this ending would take up more Si even at the film's Si-poor limit, so a lone fragment here binds to a face that would probably be partly covered. The film is taken to be this form of the crystal, though it may grow in another, or be amorphous.", "method": "Plane-wave PAW DFT in our DFT code. rev-vdW-DF2 made the structures and vibrations, from starts that learned potentials proposed, and r²SCAN+rVV10, optB88-vdW and RPBE are single points on those structures. optB88-vdW is close kin to rev-vdW-DF2, so their agreement shows little, and RPBE has no dispersion, so it binds large fragments too weakly. A star marks what is adsorbed. Each fragment is alone in its cell on a clean face, where a film that grows is crowded and rough. Energies are electronic, with no zero-point energy unless they say so. The slab is Ti24Si48, with its lowest 36 atoms held, in a cell of 1.11 nm² by 25 Å, with a dipole correction. Its k-mesh is 2×2 shifted for structures and 3×3 shifted for energies, which are extrapolated from a Gaussian smearing of 0.2 eV. Each energy had a search for lower electronic states. rev-vdW-DF2's also tested for a magnet, and the other methods have spin only where it found one. Wavenumbers are with the slab held still, so by the reduced mass the stretch of a bond to one of its atoms is too low, by up to about half where that atom is much the lighter. Reactants and products are each at their lowest found, and apart, from runs that aren't among those timed here. Atoms count as bonded within 1.22 times the sum of their covalent radii plus 0.1 Å, and hollows of different stacking aren't told apart.", "search": "The learned potential PET-MAD began 18 scans and 40 guesses with the bonds half made, and refined the lowest, which it also tried at 24 other places. Another learned potential climbed from 32 copies of the lowest tops. DFT tried 2 of the lowest paths, and a lower one may exist. Moves between sites and conformers are taken to be faster than the step. One calculator jumped between all these structures, which is the likely cause of any warning on its trajectory's energy.", "known_errors": ["Against 15 barriers of small molecules on Ru, Rh, Ir and NiAl, derived from measurements (three are those of functionals that match molecular beams, one of them RPBE), the mean absolute error was 0.41 eV (46% of the mean size) in rev-vdW-DF2, 0.50 (55%) in r²SCAN+rVV10, 0.35 (39%) in optB88-vdW and 0.16 (18%) in RPBE. On average rev-vdW-DF2 put the 7 from the gas 0.56 eV (77%) too low, the 5 splittings on the surface 0.29 eV (31%) too low and the 3 recombinations 0.28 eV (22%) too high. In rev-vdW-DF2, 29 differences between them of over 0.2 eV (0.87 on average) were 58% off, and 86% had the right sign. So rev-vdW-DF2 missed our pass mark (0.2 eV and 25%, with differences under 50% off and 85% right in sign). RPBE met it. Trends between faces are barely tested. No measured case had a halogen, a precursor or a large ligand, or was on Mo or a silicide.", "A random 162 steps were searched again on PET-MAD alone, about three times as hard and from another seed. In rev-vdW-DF2 its top was over 0.1 eV lower (about 14% of a typical barrier) in 24, and that much higher in 11. Only 10 of the lower ones were converged saddles that lead to the products, and those were at most 0.5 eV lower.", "As a test of the program alone, VASP made r²SCAN+rVV10 single points on the same structures for 1099 steps of smaller fragments without spin. Its barriers differed from our DFT code's by a mean 0.004 eV (0.6% of their mean size), and by at most 0.03."], "outcome": "The top is a saddle that was converged on DFT's forces, with a negative curvature along its mode. DFT relaxations from its two sides gave the structures before and after it. Those could stop at 0.05 eV/Å, so either may be a shelf and no true minimum.", "top_above_the_reactants_eV": {"rev-vdW-DF2": 0.51, "r²SCAN+rVV10": 0.59, "optB88-vdW": 0.51, "RPBE": 0.44, "range": "0.15 eV, 29% of their mean size (0.08 eV without RPBE)"}, "reaction_energy_eV": {"rev-vdW-DF2": 0.27, "r²SCAN+rVV10": 0.38, "optB88-vdW": 0.26, "RPBE": 0.06, "range": "0.32 eV, 132% of their mean size (0.12 eV without RPBE)", "signs": "agree"}, "rates": {"about": "By transition-state theory, at kT/h over the highest in free energy of the top and the two sides, with no tunnelling, diffusion or count of equivalent paths. Where two fragments meet, a constant is per site, and is to be multiplied by both coverages. The adsorbate's atoms vibrate harmonically on a rigid slab, with imaginary modes and those under 50 cm⁻¹ raised to that, which understates the entropy of what is loosely bound.", "°C": [200, 300, 400], "forward": {"rev-vdW-DF2_zero_point_change_to_the_top_eV": -0.05, "rev-vdW-DF2_prefactor_over_the_top_at_300_°C_per_s": "1.4e+13", "log10_rate_constant_per_s": {"rev-vdW-DF2": [8.2, 9.1, 9.8], "r²SCAN+rVV10": [7.3, 8.4, 9.1], "optB88-vdW": [8.2, 9.1, 9.8], "RPBE": [8.9, 9.7, 10.3], "range": [1.6, 1.3, 1.2], "range_without_RPBE": [0.9, 0.7, 0.7]}}, "backward": {"rev-vdW-DF2_zero_point_change_to_the_top_eV": 0.02, "rev-vdW-DF2_prefactor_over_the_top_at_300_°C_per_s": "3.1e+11", "log10_rate_constant_per_s": {"rev-vdW-DF2": [8.8, 9.2, 9.6], "r²SCAN+rVV10": [9.1, 9.5, 9.8], "optB88-vdW": [8.6, 9.1, 9.4], "RPBE": [7.3, 8.0, 8.5], "range": [1.8, 1.5, 1.3], "range_without_RPBE": [0.5, 0.4, 0.4]}}}, "in_rev-vdW-DF2": {"apart": {"SiF2N(CH3)2*": "N to 1 Ti; Si to 3 Si and 2 Ti; F to 1 Ti", "N(CH3)2*": "N to 1 Ti", "SiF2*": "F to 1 Ti; Si to 3 Si and 2 Ti"}, "along_the_path": {"before": {"eV_against_the_top_on_the_structures_mesh": -0.51, "parting_N5–Si10_Å": 1.85, "bonded": "N to 1 Ti; Si to 3 Si and 2 Ti; F to 1 Ti"}, "top": {"eV_against_the_top_on_the_structures_mesh": 0.0, "parting_N5–Si10_Å": 2.58, "bonded": "N to 1 Ti; Si to 3 Si and 2 Ti; F to 1 Ti"}, "after": {"eV_against_the_top_on_the_structures_mesh": -0.03, "parting_N5–Si10_Å": 3.04, "bonded": "N to 1 Ti; Si to 3 Si and 2 Ti; F to 1 Ti"}}, "at_the_top": {"bonds_to_the_slab_Å": {"N5–Ti(s)": [1.98], "Si10–Si(s)": [2.44, 2.5, 2.51], "Si10–Ti(s)": [2.77, 2.81], "F12–Ti(s)": [2.11]}, "own_bonds_Å": {"C1–N5": 1.47, "N5–C6": 1.46, "Si10–F11": 1.63, "Si10–F12": 1.81}, "bader_charge_e": -0.72, "bader_charges_e": {"C1": 0.31, "N5": -1.11, "C6": 0.32, "Si10": 1.37, "F11": -0.85, "F12": -0.84}, "work_function_eV": {"clean": 4.38, "with_it": 4.38}, "d_band_centre_of_the_bonded_atoms_when_clean_eV": 0.95, "largest_move_of_a_slab_atom_Å": 0.25, "wavenumbers_cm-1": "86i 58 104 120 133 155 170 185 213 229 242 247 270 343 385 465 503 785 910 1017 1051 1101 1114 1212 1379 1402 1409 1425 1427 1445 2880 2897 2931 2955 2989 2998", "structure_Å": "C1 0.00 0.00 2.96; H2 0.98 0.18 3.44; H3 -0.75 -0.15 3.76; H4 -0.27 0.90 2.39; N5 0.09 -1.18 2.10; C6 0.42 -2.37 2.87; H7 0.43 -3.26 2.23; H8 -0.32 -2.53 3.69; H9 1.42 -2.26 3.33; Si10 -2.27 -1.70 1.19; F11 -2.72 -1.05 2.62; F12 -2.64 -3.33 1.88; Ti(s) 0.16 -0.88 0.15; Si(s) -1.19 -2.89 -0.72; Si(s) -4.09 -1.61 -0.53; Si(s) -2.35 0.36 -0.13; Ti(s) -3.35 -4.02 0.02"}}, "run_times": ["a search for a fragment's poses with the learned potential PET-MAD (84 atoms): 766 s on 16 vCPUs (Intel Xeon).", "a search for a step's saddles with the learned potential PET-MAD (84 atoms): 891 s on 16 vCPUs (Intel Xeon).", "rev-vdW-DF2 search for a saddle and its ends in our DFT code, with the learned potential PET-MAD choosing the steps (84 atoms): 491 s on 16 vCPUs (AMD EPYC).", "rev-vdW-DF2 relaxation of a slab in our DFT code (72 atoms): 31 s on 16 vCPUs (AMD EPYC).", "rev-vdW-DF2 single point on a slab in our DFT code, with a search for lower electronic states, 3 runs (72 to 84 atoms): 14 to 382 s each on 16 vCPUs (AMD EPYC, Intel Xeon).", "r²SCAN+rVV10 single point on a slab in our DFT code, with a search for lower electronic states, 2 runs (72 to 84 atoms): 104 to 178 s each on 16 vCPUs (AMD EPYC, Intel Xeon).", "optB88-vdW single point on a slab in our DFT code, with a search for lower electronic states, 2 runs (72 to 84 atoms): 31 to 42 s each on 16 vCPUs (AMD EPYC).", "RPBE single point on a slab in our DFT code, with a search for lower electronic states, 2 runs (72 to 84 atoms): 40 to 82 s each on 16 vCPUs (Intel Xeon).", "searches for saddles and their ends with a learned potential, and not DFT (84 atoms): 47 s on one shared H100.", "rev-vdW-DF2 force constants of an adsorbate by finite differences in our DFT code, 2 runs (84 atoms): 365 to 711 s each on 16 vCPUs (AMD EPYC, Intel Xeon)."]}